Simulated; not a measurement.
{"formula": "FeSO4·H2O", "space_group": "C2/c", "property": "the elastic constants, and the bulk, shear and Young's moduli, in a hybrid", "method": {"name": "small strains in a hybrid, starting from the crystal as relaxed in B3LYP", "program": "dft", "run_in": "B3LYP", "as_run": ["The DFT code strained the relaxed crystal in B3LYP. Its stresses aren't corrected for its coarse k-mesh, since we make no such correction for a magnetic insulator."], "by_quantity": ["bulk modulus: B3LYP, Hill's mean"], "in_general": "The crystal is strained slightly along each independent direction, in the hybrid that relaxed it and its own magnetic order. Each cell's atoms are relaxed on a coarse k-mesh, and r²SCAN's change of stress on a fine one corrects for that, except in a magnetic or correlated insulator, or where a strain nearly closes r²SCAN's gap. The moduli are Hill's means at 0 K. The DFT code relaxes the crystal and each strained cell's atoms, and gives the stresses. Our own scripts combine them and fit the constants."}, "notes": ["The DFT code strained the relaxed crystal in B3LYP. Its stresses aren't corrected for its coarse k-mesh, since we make no such correction for a magnetic insulator."], "structure": {"cell": {"a": 7.025, "b": 7.804, "c": 7.788, "beta": 115.14}, "sites": [["Fe", "4c", 0.25, 0.25, 0], ["H", "8f", 0.0857, 0.0352, 0.7087], ["S", "4e", 0, 0.4155, 0.25], ["O", "4e", 0, 0.8915, 0.25], ["O", "8f", 0.024, 0.3088, 0.1057], ["O", "8f", 0.1897, 0.4723, 0.8403]], "relaxed_in": "B3LYP", "starting_structure": "a measured one from the Crystallography Open Database"}, "values": {"bulk_modulus_in_GPa": 46, "shear_modulus_in_GPa": 25, "Young's_modulus_in_GPa": 62}, "notes_on_the_results": {"notes": ["Elastic constants in GPa (atoms relaxed under strains of about 1%, x along a and y in the plane of a and b): C₁₁ = 109, C₁₂ = 53.1, C₁₃ = 26.9, C₂₂ = 66.1, C₂₃ = 23.0, C₃₃ = 62.6, C₄₄ = 23.3, C₅₅ = 30.7, C₆₆ = 32.5, C₁₅ = −19.6, C₂₅ = −6.4, C₃₅ = −4.7, C₄₆ = 1.6.", "A polycrystal, by Hill's mean: bulk modulus 45.6 GPa, shear modulus 24.6 GPa, Young's modulus 62.5 GPa, Poisson's ratio 0.27."]}, "run_times": {"this_calculation": ["B3LYP relaxation in a fixed cell for the elastic constants, 9 runs (36 atoms, 20 k-points, spin-polarised): from 78 s (5 steps) to 4.8 min (8 steps) on 16 vCPUs, summing to 21 min."]}}